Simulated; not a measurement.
{"formula": "PdF4", "space_group": "Cmce", "property": "orbital make-up of the electronic states", "method": {"name": "r²SCAN+rVV10, with Löwdin's projections of the states", "program": "our DFT code", "known_error": "In our tests on 61 crystals, our DFT code and VASP agreed within 0.05 eV on a centre and 1 point on a share nine times in ten, but another choice of orbitals often changes a share by 10 to 60% of itself, and typically moves a centre by 0.1 eV, or by 0.3 for an early metal's d and 0.7 for a metal's p."}, "notes": ["Our DFT code projects the states on free atoms' orbitals, made orthogonal by Löwdin's method, and our own script averages over energy, so counts and shares are approximate.", "A shell's centre is the mean energy of the middle 80% of its filled states, over all its element's atoms, and its marks are the means around their 10% and 90% points. Its count includes its share of the bonds, so a formally empty shell has one too.", "What a shell has below the lowest energy that is counted, as in the 2s bands of N, O and F, is left out, so its count can be short.", "Energies are from the Fermi level, and states are counted down to −12 eV. A shell may have gaps between its marks, so its centre is a mean and needn't be a level. Weight in a distant band can pull a mark far out, and the centre too.", "Densities of states are of both spins, and are converged to about 5%, except beside narrow peaks and in dips. Those at the Fermi level are averaged over about 0.1 eV, so beside a steep edge they take in its tail.", "The rest of the states lies in shells that aren't named, such as most elements' outer s, or in no orbital, as between the atoms. Most metals' empty p shells aren't projected on, so their neighbours' counts and shares take in part of that weight."], "caution": "The crystal's structure or ground state is in some doubt; see the notes after the results.", "structure": {"cell": {"a": 5.391, "b": 9.394, "c": 4.593}, "sites": [["Pd", "4a", 0, 0, 0], ["F", "8e", 0.25, 0.0894, 0.25], ["F", "8f", 0, 0.1579, 0.7482]], "relaxed_in": "r²SCAN+rVV10", "starting_structure": "a calculated one from the Alexandria database"}, "values": {"filled_shells": {"Pd 4d": {"electrons_per_atom": 7.6, "centre_eV": -4.11, "lower_mark_eV": -7.0, "upper_mark_eV": -0.7}, "F 2p": {"electrons_per_atom": 5.4, "centre_eV": -3.33, "lower_mark_eV": -6.5, "upper_mark_eV": -0.7}}, "states_at_the_fermi_level_per_eV_per_atom": 0.39, "mean_states_per_eV_per_atom_in_ranges_from_the_fermi_level": {"−1.5 to 0 eV": 0.75, "−0.3 to 0 eV": 0.53, "0 to 0.3 eV": 0.23, "0 to 1.5 eV": 0.23}, "shares_at_the_fermi_level_percent": {"F 2p": 67, "Pd 4d": 31, "the rest": 2}, "states_at_the_fermi_level_per_eV_per_atom_of_its_element": {"Pd 4d": 0.6, "F 2p": 0.32}}, "ground_state": {"method": "r²SCAN+rVV10", "program": "our DFT code", "energy_above_hull_meV_per_atom": 77, "magnetic_order": "none"}, "notes_on_the_results": {"notes": ["Within 1.5 eV of the Fermi level the density of states, per eV and atom and averaged over about 0.1 eV, is highest (2.14) at −0.45 eV. It stays above half of that from −0.58 to −0.28 eV. Within 1.5 eV of the Fermi level it is lowest (0.085) at −0.90 eV.", "The remaining notes are on the crystal's structure and ground state.", "The crystal's relaxation began in space group P2_1/c with 10 atoms in the primitive cell, and ended within 0.03 Å of the higher symmetry of space group Cmce.", "The crystal lies 77 meV per atom above another structure of this formula, one from the Materials Project in space group I4_1md.", "In our runs, under 1% of the halogen-rich crystals that began from a measured structure were metals without moments. So the real crystal may distort, split its valences or take moments, and have a gap, though HSE06 seldom opened one in such a metal's own structure."]}, "run_times": {"this_property": ["Our DFT code, r²SCAN+rVV10 single point with density of states (10 atoms, 8×8×8 k-mesh, 14×14×14 k-mesh for the density of states): 39 s on 16 vCPUs (Intel Xeon)."]}}